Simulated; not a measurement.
{"formula": "Na4CP2O7·2H2O", "space_group": "P-4", "property": "orbital make-up of the electronic states", "method": {"name": "r²SCAN+rVV10, with Löwdin's projections of the states", "program": "our DFT code", "known_error": "In our tests on 61 crystals, our DFT code and VASP agreed within 0.05 eV on a centre and 1 point on a share nine times in ten, but another choice of orbitals often changes a share by 10 to 60% of itself, and typically moves a centre by 0.1 eV, or by 0.3 for an early metal's d and 0.7 for a metal's p."}, "notes": ["Our DFT code projects the states on free atoms' orbitals, made orthogonal by Löwdin's method, and our own script averages over energy, so counts and shares are approximate.", "A shell's centre is the mean energy of the middle 80% of its filled states, over all its element's atoms, and its marks are the means around their 10% and 90% points. Its count includes its share of the bonds, so a formally empty shell has one too.", "Energies are from the valence-band top, and states are counted down to −12 eV. A shell may have gaps between its marks, so its centre is a mean and needn't be a level. Weight in a distant band can pull a mark far out, and the centre too.", "The shares of the highest filled and the lowest empty state are means over any states that are degenerate with them. Those within 0.3 eV can differ, since a flatter band nearby can outweigh that state.", "The rest of the states lies in shells that aren't named, such as most elements' outer s, or in no orbital, as between the atoms. Most metals' empty p shells aren't projected on, so their neighbours' counts and shares take in part of that weight.", "The remaining notes are on the crystal's structure and ground state.", "The gap in r²SCAN+rVV10 is typically 20 to 30% too narrow, by our tests."], "caution": "Some of these results are doubtful; see the notes after them.", "structure": {"cell": {"a": 8.367, "c": 6.361}, "sites": [["Na", "4h", 0.0335, 0.3022, 0.1423], ["Na", "4h", 0.3176, 0.5739, 0.303], ["H", "4h", 0.071, 0.1823, 0.6994], ["H", "4h", 0.1495, 0.8243, 0.5018], ["C", "2g", 0, 0.5, 0.6437], ["P", "4h", 0.1699, 0.5924, 0.7929], ["O", "2g", 0, 0.5, 0.4499], ["O", "4h", 0.1111, 0.7672, 0.804], ["O", "4h", 0.158, 0.8198, 0.3494], ["O", "4h", 0.1749, 0.5137, 0.0073], ["O", "4h", 0.3195, 0.5726, 0.6631]], "relaxed_in": "r²SCAN+rVV10", "starting_structure": "a measured one from the Crystallography Open Database"}, "values": {"filled_shells": {"H 1s": {"electrons_per_atom": 0.4, "centre_eV": -7.91, "lower_mark_eV": -8.7, "upper_mark_eV": -5.0}, "C 2p": {"electrons_per_atom": 2.6, "centre_eV": -5.85, "lower_mark_eV": -9.8, "upper_mark_eV": -0.7}, "P 3p": {"electrons_per_atom": 1.4, "centre_eV": -5.86, "lower_mark_eV": -10.6, "upper_mark_eV": -2.8}, "O 2p": {"electrons_per_atom": 5.0, "centre_eV": -3.54, "lower_mark_eV": -7.2, "upper_mark_eV": -1.3}}, "shares_within_0.3_eV_of_the_valence_band_top_percent": {"O 2p": 68, "C 2p": 17, "P 3p": 4, "the rest": 10}, "shares_within_0.3_eV_of_the_conduction_band_bottom_percent": {"C 2p": 53, "O 2p": 38, "P 3p": 3, "the rest": 6}, "shares_of_the_highest_filled_state_percent": {"O 2p": 69, "C 2p": 18, "P 3p": 4, "the rest": 9}, "shares_of_the_lowest_empty_state_percent": {"C 2p": 52, "O 2p": 38, "P 3p": 3, "the rest": 7}}, "ground_state": {"method": "r²SCAN+rVV10", "program": "our DFT code", "energy_above_hull_meV_per_atom": 146, "magnetic_order": "none"}, "notes_on_the_results": {"notes": ["What a shell has below the lowest energy that is counted, as in the 2s bands of N, O and F, is left out, so its count can be short. That limit may run through a band here, so the marks and centres of P 3p may depend on it."]}, "run_times": {"this_property": ["Our DFT code, r²SCAN+rVV10 single point with density of states (40 atoms, 36 k-points, 441-point k-mesh for the density of states): 66 s on 16 vCPUs (AMD EPYC)."]}}